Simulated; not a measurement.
{"fragment": "H2", "formula": "H2", "covered_by": "N(CH3)2*, 5 in the cell, or 3.6 a nm²", "face": "Al₃Ta(110)", "about": "Part of a network of reactions for the thermal atomic layer deposition of Al3Ta on itself. The slab was cut from the crystal at rev-vdW-DF2's lattice (a = 3.846, c = 8.550 Å), and is 8.1 Å thick, with its lowest 57% of atoms held and Al outermost. In rev-vdW-DF2 it had the lowest surface energy of 23 endings of 9 low-index faces that aren't polar, each in its smallest cell, at chemical potentials midway between those of the film's equilibria with its two neighbouring solids. In rev-vdW-DF2's tests of this slab with Cl, CO and an adatom, a finer k-mesh than the energies' moved an energy of adsorption by up to 0.01 eV (0.7%), a wider cell (where the site was the same) by 0.01 eV (0.6%), and more held layers by 0.04 eV (2.3%), where the percentages are of those energies' mean size.", "method": "Plane-wave PAW DFT in our DFT code. rev-vdW-DF2 made the structures and vibrations, from starts that learned potentials proposed, and r²SCAN+rVV10, optB88-vdW and RPBE are single points on those structures. optB88-vdW is close kin to rev-vdW-DF2, so their agreement shows little. RPBE has no dispersion, so it binds large fragments too weakly, to the slab and to each other. A star marks what is adsorbed. Energies are electronic, with no zero-point energy unless they say so. PET-MAD ran with D3 dispersion. The slab is Al66Ta18, with its lowest 48 atoms held, in a cell of 1.40 nm² by 27.5 Å, with a dipole correction. Its k-mesh is 2×2 shifted for structures and 3×3 for energies, which are extrapolated from a Gaussian smearing of 0.2 eV. Each energy had a search for lower electronic states. rev-vdW-DF2's also tested for a magnet, and the other methods have spin only where it found one. In a bond or a structure the slab's atoms are marked (s) and the layer's (l), and z is from the slab's highest atom under the layer alone. Atoms count as bonded within 1.22 times the sum of their covalent radii plus 0.1 Å, and hollows of different stacking aren't told apart. Wavenumbers are with the slab held still, so by the reduced mass the stretch of a bond to one of its atoms is too low, by up to about half where that atom is much the lighter. The layer is held still too, so the stretch of a heavy atom's bond to one of its light atoms can be several times too low. The layer's copies are spectators, and whatever the equation names is added to them. Every structure has that same count, which stay whole on the slab but are arranged anew, and its energy is taken against the layer alone, as its own search arranged it, which needn't be the lowest way. What is added can squeeze the spectators into the rest of a small cell, which can cost more than on a wide face at this coverage. Only a metal atom that is added, bare or in a complex, may bond to spectators, and not if one of its ligands is their like. Any other bond to one counts as another species, and so as another step. Whether such a layer would form, or last at a process's temperature, isn't tested here.", "the_layer_alone_in_rev-vdW-DF2": {"copies_by_their_bonds": {"N to 2 Al": 5}}, "known_errors": ["Against 9 binding energies of H, O and small molecules on Ru, Rh and Ir, derived from measurements, the mean absolute error was 0.33 eV (29% of the mean size) in rev-vdW-DF2, 0.49 (43%) in r²SCAN+rVV10, 0.33 (29%) in optB88-vdW and 0.29 (25%) in RPBE. In rev-vdW-DF2, all of them were too strong. RPBE's error is mostly that of NH₃ and two alkanes, which it binds too weakly or not at all. In rev-vdW-DF2, 7 differences between them of over 0.2 eV (0.61 on average) were 25% off, and 100% had the right sign. So rev-vdW-DF2 missed our pass mark (0.2 eV and 25%, with differences under 50% off and 85% right in sign). Trends between faces are barely tested. No measured case had a halogen, a precursor or a large ligand, or was on Mo or a compound.", "That check is of clean faces. Among spectators only two values were checked, water's binding among O on Ru and CO's barrier to burning among O on Rh (with 0.44 of a layer, against the measured 0.5), and the mean absolute error was 0.18 eV (20% of the mean size) in rev-vdW-DF2, 0.33 (37%) in r²SCAN+rVV10, 0.18 (21%) in optB88-vdW and 0.27 (30%) in RPBE. These are too few for a pass.", "A lower arrangement may exist. A fragment that is no step's reactant has seldom had such a start.", "Of 161 random states and tops on covered faces, a search twice as long from another seed found one lower by over 0.1 eV for 29 (18%), by 1.12 eV at most, and only a higher one for 25. It found one for 1 of the 2 that had none.", "In 14 random cases with no spin in the narrower cells, VASP's r²SCAN+rVV10 gave the saddles' heights over their two ends within 0.008 eV of this program's on average (1.0% of their mean size), and 0.04 eV at worst."], "search": "The learned potential PET-MAD relaxed 56 starts, and then 32 changes to the lowest. The starts brought the free molecule down onto the layer or into a hole in it, or took its poses from the clean face, so a lower form may lie behind a barrier. Another learned potential relaxed the lowest again. DFT relaxed 5 of the proposed structures.", "reaction": "H2(g) → H2*", "its_energy_eV": {"covered": {"rev-vdW-DF2": -0.08, "r²SCAN+rVV10": -0.06, "optB88-vdW": -0.1, "RPBE": 0.0, "range": "0.10 eV, of values near zero (0.04 eV without RPBE)", "signs": "too near zero to tell"}, "clean": {"rev-vdW-DF2": -0.06, "r²SCAN+rVV10": -0.05, "optB88-vdW": -0.07, "RPBE": 0.01}}, "rise_from_the_clean_face_eV": {"rev-vdW-DF2": -0.02, "r²SCAN+rVV10": -0.01, "optB88-vdW": -0.03, "RPBE": -0.01, "range": "0.02 eV, of values near zero (0.02 eV without RPBE)", "signs": "too near zero to tell"}, "in_rev-vdW-DF2": {"bonded": "it lies clear of the slab", "bonded_on_the_clean_face": "no bond to the slab", "bonds_to_the_slab_Å": "none, and the nearest contact is 3.45 Å", "own_bonds_Å": {"H1–H2": 0.75}, "bader_charge_e": -0.02, "bader_charges_e": {"H1": -0.02, "H2": -0.0}, "work_function_eV": {"the_layer_alone": 3.1, "with_it": 3.09}, "wavenumbers_cm-1": "67 94 139 192 203 4231", "to_the_nearest_spectators_Å": ["H1–H(l) 3.11", "H2–H(l) 3.19", "H2–H(l) 3.48"], "structure_Å": "H1 0.00 0.00 3.77; H2 -0.03 -0.15 3.03; H(l) 1.37 2.65 2.87; H(l) -1.62 2.61 2.85; H(l) 1.40 -3.31 2.74"}, "run_times": ["a search for a fragment's layers with the learned potential PET-MAD (174 atoms): 5,022 s on 16 vCPUs (AMD EPYC).", "anneals by molecular dynamics, and relaxations with a learned potential, and not DFT (129 atoms): 74 s on one shared H100.", "relaxations with a learned potential, and not DFT, 2 runs (129 to 131 atoms): 1 to 2 s each on one shared H100.", "rev-vdW-DF2 relaxation of a slab in our DFT code, 9 runs (129 to 131 atoms): 98 to 1,155 s each on 16 vCPUs (AMD EPYC, Intel Xeon).", "rev-vdW-DF2 single point on a slab in our DFT code, with a search for lower electronic states, 4 runs (129 to 131 atoms): 45 to 454 s each on 16 vCPUs (AMD EPYC, Intel Xeon).", "a search for a fragment's poses with the learned potential PET-MAD (86 atoms): 102 s on 16 vCPUs (AMD EPYC).", "a search for a fragment's poses among spectators with the learned potential PET-MAD (131 atoms): 375 s on 16 vCPUs (AMD EPYC).", "r²SCAN+rVV10 single point on a slab in our DFT code, with a search for lower electronic states, 2 runs (129 to 131 atoms): 165 to 203 s each on 16 vCPUs (AMD EPYC).", "optB88-vdW single point on a slab in our DFT code, with a search for lower electronic states, 2 runs (129 to 131 atoms): 49 to 83 s each on 16 vCPUs (AMD EPYC).", "RPBE single point on a slab in our DFT code, with a search for lower electronic states, 2 runs (129 to 131 atoms): 44 to 66 s each on 16 vCPUs (AMD EPYC, Intel Xeon).", "rev-vdW-DF2 force constants of an adsorbate by finite differences in our DFT code (131 atoms): 200 s on 16 vCPUs (AMD EPYC)."]}